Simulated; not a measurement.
{"formula": "Cu6TaNbTe8", "space_group": "P-4m2", "property": "refractive index and optical absorption", "method": {"name": "r²SCAN+rVV10 by independent particles, moved to HSE06's gap, without excitons, local fields, phonons or spin–orbit coupling", "program": "dft", "known_error": "In our tests on 54 crystals with direct gaps over 1.2 eV, it missed the refractive index measured below the gap by 3% on average, while Abbe numbers were about a quarter too high, and absorption near the edge was often only half the measured."}, "notes": ["If p, d or f levels of Te form a band edge, spin–orbit coupling mixes them, which can brighten a weak or forbidden transition, though not one that parity forbids.", "The onsets share the error of HSE06's gap. In our tests on nine compounds of Cu with an early transition metal, HSE06 was usually too wide, by 0.3 eV on average, and in two such oxides of Ag it was within 0.25.", "The remaining notes are on the crystal's structure and ground state.", "r²SCAN+rVV10 puts Cu's and Ag's filled d levels too high, so such a compound's gap is typically 0.6 to 1.1 eV too narrow, and can close."], "caution": "Some of these results are doubtful; see the notes after them.", "structure": {"cell": {"a": 8.347, "c": 5.902}, "sites": [["Cu", "1a", 0, 0, 0], ["Cu", "1b", 0.5, 0.5, 0], ["Cu", "4i", 0.2504, 0.2504, 0.5], ["Ta", "1c", 0.5, 0.5, 0.5], ["Nb", "1d", 0, 0, 0.5], ["Te", "4j", 0.2594, 0, 0.2408], ["Te", "4k", 0.2407, 0.5, 0.2405]], "relaxed_in": "r²SCAN+rVV10", "starting_structure": "a calculated one from the Materials Project"}, "values": {"refractive_index_at_long_wavelengths": 3.11, "electronic_permittivity": 9.67, "refractive_index_at_589_nm": 3.95, "birefringence_at_long_wavelengths": 0.0, "birefringence_at_589_nm": 0.003, "abbe_number": null, "onset_of_direct_absorption_at_1_per_μm_eV": 2.14, "onset_above_band_gap_eV": 0.58, "onset_of_direct_absorption_at_10_per_μm_eV": 2.36, "direct_absorption_at_589_nm_per_μm": 0.31, "efficiency_of_an_ideal_solar_cell_0.5_μm_thick_by_direct_absorption_percent": 14.0}, "ground_state": {"method": "r²SCAN+rVV10", "program": "dft", "energy_above_hull_meV_per_atom": 0, "magnetic_order": "none"}, "notes_on_the_results": {"notes": ["Every transition is moved up by 0.46 eV, which makes the least direct gap 1.61 eV, as in HSE06. The band gap in HSE06 is 1.56 eV, and without phonons nothing is absorbed between the two. The calculated cell is nearly 8 copies of a smaller one, whose bands it folds together, so the least direct gap here may be an indirect gap of that smaller cell.", "The transition across r²SCAN+rVV10's least direct gap, at Z in this cell's folded zone, is forbidden or nearly so: its Kane energy 2|p|²/m is under 0.01 eV. The first transition at that point whose mean Kane energy is 1 eV or more lies 0.90 eV higher.", "Direct absorption that is under 1 per μm, but can still matter in a thick piece, begins at the least direct gap of 1.61 eV.", "The polarisations' onsets lie close together: their spread, from where one reaches 1 per μm to where all do, is 0.01 eV.", "Up to 9 eV, the mean ε₂, smoothed by 0.1 eV, has peaks of 16 at 2.8 eV, 13 at 3.8 eV, 10 at 5.5 eV and 8.1 at 7.2 eV.", "Light of 589 nm lies above the direct gap, so the index there is the real part of a complex one, which we haven't tested and which can change fast with the wavelength. The mean index rises by 0.9530 from 656 to 486 nm, for an Abbe number of 3.1, which doesn't count, since the crystal absorbs at or near those wavelengths.", "Sunlight (AM1.5G) offers 26.9 mA/cm² above the band gap of 1.56 eV, of which a film 500 nm thick on a mirror, with no reflection at its front, absorbs 12.3 by direct transitions. With only the radiative loss of a perfect absorber with that gap, a film's efficiency would be 14.0%.", "Spin–orbit coupling, which is left out, narrows the band gap by 0.12 eV, and may move the onsets by as much."]}, "run_times": {"this_property": ["HSE06 single point with band energies (16 atoms, 54 k-points, bands at 4 k-points): 69 s on 16 vCPUs (AMD EPYC).", "r²SCAN+rVV10 single point with independent-particle optics, 2 runs (16 atoms, 54 k-points): 1.7 min (1 k-point for the optics, 35 empty bands) and 7.6 min (85 empty bands, k·p interpolation between the k-points) on 4 vCPUs (AMD EPYC).", "Together these used 56 vCPU-minutes."]}}